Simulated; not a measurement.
{"formula": "YB2C2", "space_group": "P4/mbm", "property": "shifts of the vibrations at Γ with pressure", "method": {"name": "harmonic modes at Γ, from force constants by perturbation theory in r²SCAN, in cells with 2% less and more volume, with the shape and atoms relaxed", "program": "The DFT code, with our own scripts for the modes and their slopes", "known_error": "In our only test on a metal, Sb, the slope was nearly twice the measured one, while in 14 insulators without moments, half of 62 measured slopes, all under 10 cm⁻¹ per GPa, were met within 0.4."}, "notes": ["A Grüneisen parameter is −d ln ν/d ln V, and a slope is that times the frequency over the bulk modulus, both at zero pressure and 0 K.", "In our tests, two codes' Grüneisen parameters differed by up to 0.15 for lines above 170 cm⁻¹, and mostly by up to 0.4 for those from 90 to 150, and none under 90 was compared. For a line near 90 cm⁻¹ that pressure softens fast, they were −5.9 and −4.4.", "In our tests on 20 non-magnetic metals in r²SCAN, 1.5 times the k-points along each axis changed the highest line's Grüneisen parameter by 3% or less in 18, and by 10 and 14% in the other two.", "The k-points can move a metal's low modes far: in our tests a denser mesh raised one by half in one metal, and made a large imaginary one real in another."], "caution": "Some of these results are doubtful; see the notes after them.", "structure": {"cell": {"a": 5.336, "c": 3.578}, "sites": [["Y", "2a", 0, 0, 0], ["B", "4h", 0.1366, 0.6366, 0.5], ["C", "4h", 0.338, 0.838, 0.5]], "relaxed_in": "r²SCAN", "starting_structure": "a calculated one from the Materials Project"}, "values": {"highest_mode_slope_cm-1_per_GPa": 6.3, "highest_mode_gruneisen_parameter": 0.76, "least_gruneisen_parameter_of_modes_from_50_cm-1": 0.06, "modes": [{"frequency_cm-1": 156, "symmetry": "A1u", "allowed_in": "neither Raman nor infrared", "gruneisen_parameter": 2.4, "slope_cm-1_per_GPa": 2.4, "kinetic_energy_and_motion": "Y 100%"}, {"frequency_cm-1": 160, "symmetry": "Eu", "allowed_in": "infrared", "gruneisen_parameter": 2.1, "slope_cm-1_per_GPa": 2.0, "kinetic_energy_and_motion": "Y 99%"}, {"frequency_cm-1": 253, "symmetry": "B1u", "allowed_in": "neither Raman nor infrared", "gruneisen_parameter": 1.9, "slope_cm-1_per_GPa": 3.0, "kinetic_energy_and_motion": "C 66%, B 34%"}, {"frequency_cm-1": 260, "symmetry": "Eu", "allowed_in": "infrared", "gruneisen_parameter": 2.25, "slope_cm-1_per_GPa": 3.6, "kinetic_energy_and_motion": "C 36%, Y 34%, B 30%"}, {"frequency_cm-1": 268, "symmetry": "A2u", "allowed_in": "infrared", "gruneisen_parameter": 2.45, "slope_cm-1_per_GPa": 4.1, "kinetic_energy_and_motion": "C 42%, Y 34%, B 24%"}, {"frequency_cm-1": 375, "symmetry": "B1g", "allowed_in": "Raman", "gruneisen_parameter": 1.22, "slope_cm-1_per_GPa": 2.8, "kinetic_energy_and_motion": "C 66%, B 34%"}, {"frequency_cm-1": 406, "symmetry": "Eg", "allowed_in": "Raman", "gruneisen_parameter": 0.64, "slope_cm-1_per_GPa": 1.6, "kinetic_energy_and_motion": "C 89%"}, {"frequency_cm-1": 488, "symmetry": "Eg", "allowed_in": "Raman", "gruneisen_parameter": 0.31, "slope_cm-1_per_GPa": 0.9, "kinetic_energy_and_motion": "B 89%"}, {"frequency_cm-1": 579, "symmetry": "B1u", "allowed_in": "neither Raman nor infrared", "gruneisen_parameter": 0.06, "slope_cm-1_per_GPa": 0.2, "kinetic_energy_and_motion": "B 66%, C 34%"}, {"frequency_cm-1": 606, "symmetry": "A2u", "allowed_in": "infrared", "gruneisen_parameter": 0.17, "slope_cm-1_per_GPa": 0.6, "kinetic_energy_and_motion": "B 60%, C 40%"}, {"frequency_cm-1": 625, "symmetry": "A1g", "allowed_in": "Raman", "gruneisen_parameter": 0.09, "slope_cm-1_per_GPa": 0.3, "kinetic_energy_and_motion": "B 55%, C 45%"}, {"frequency_cm-1": 788, "symmetry": "A2g", "allowed_in": "neither Raman nor infrared", "gruneisen_parameter": 0.6, "slope_cm-1_per_GPa": 2.9, "kinetic_energy_and_motion": "B 90%"}, {"frequency_cm-1": 807, "symmetry": "Eu", "allowed_in": "infrared", "gruneisen_parameter": 0.56, "slope_cm-1_per_GPa": 2.8, "kinetic_energy_and_motion": "C 72%, B 28%"}, {"frequency_cm-1": 838, "symmetry": "A2g", "allowed_in": "neither Raman nor infrared", "gruneisen_parameter": 0.97, "slope_cm-1_per_GPa": 5.0, "kinetic_energy_and_motion": "C 90%; stretches B–C"}, {"frequency_cm-1": 908, "symmetry": "B1g", "allowed_in": "Raman", "gruneisen_parameter": 0.92, "slope_cm-1_per_GPa": 5.1, "kinetic_energy_and_motion": "B 66%, C 34%; stretches B–C"}, {"frequency_cm-1": 935, "symmetry": "Eu", "allowed_in": "infrared", "gruneisen_parameter": 0.84, "slope_cm-1_per_GPa": 4.8, "kinetic_energy_and_motion": "B 79%, C 21%; stretches B–C"}, {"frequency_cm-1": 957, "symmetry": "B2g", "allowed_in": "Raman", "gruneisen_parameter": 0.8, "slope_cm-1_per_GPa": 4.7, "kinetic_energy_and_motion": "B 73%, C 27%; stretches B–C"}, {"frequency_cm-1": 1169, "symmetry": "B2g", "allowed_in": "Raman", "gruneisen_parameter": 0.56, "slope_cm-1_per_GPa": 4.1, "kinetic_energy_and_motion": "C 73%, B 27%; stretches B–C"}, {"frequency_cm-1": 1183, "symmetry": "Eu", "allowed_in": "infrared", "gruneisen_parameter": 0.78, "slope_cm-1_per_GPa": 5.7, "kinetic_energy_and_motion": "C 53%, B 47%; stretches B–C"}, {"frequency_cm-1": 1336, "symmetry": "A1g", "allowed_in": "Raman", "gruneisen_parameter": 0.76, "slope_cm-1_per_GPa": 6.3, "kinetic_energy_and_motion": "C 55%, B 45%; stretches B–C"}], "bulk_modulus_GPa": 162, "percent_change_of_axes_for_1_percent_of_volume": {"a": 0.19, "c": 0.63}}, "measured": ["Measured: bulk modulus 116 GPa (polycrystal)."], "ground_state": {"method": "r²SCAN", "program": "dft", "energy_above_hull_meV_per_atom": 0, "magnetic_order": "none"}, "notes_on_the_results": {"notes": ["If it's really a metal, free electrons largely hide the infrared lines.", "A separate calculation of its harmonic spectrum, by frozen waves, found no imaginary mode at its own wavevectors."]}, "run_times": {"this_property": ["r²SCAN relaxation in a fixed cell, 5 runs (10 atoms, 882 k-points): from 6 s (1 step) to 8 s (4 steps) on 16 vCPUs (AMD EPYC), summing to 37 s.", "r²SCAN DFPT Γ-point phonons with their ground state, 3 runs (10 atoms, 882 k-points): 73 s to 2.6 min each on 16 vCPUs (AMD EPYC), summing to 6.2 min.", "Together these used 1.8 vCPU-hours."]}}